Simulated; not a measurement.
{"formula": "AgCrZrS4", "space_group": "Imma", "property": "phonon spectrum", "method": {"name": "harmonic phonons by finite displacements in r²SCAN", "program": "The DFT code for the forces and phonopy 4.13 for the dynamical matrices, with our own scripts for the force constants, their interpolation and the sums", "known_error": "In our tests of r²SCAN on magnetic insulators, mostly with a U, the highest optical frequency at Γ, without any longitudinal shift, was typically 1% from the measured one and at worst 35% (17 crystals), and the entropy, which lacks the spins' part, up to 22% too low (4). Those tests had phonopy's usual interpolation, and not this one, which hasn't been tested against measurement. It's least sure for the softest sound waves, which it can make too stiff or too soft, and so for the displacements, above all in layers, chains or molecules."}, "notes": ["The force constants are from frozen waves at 5 distinct wavevectors, on a superlattice that is at least 14 Å across.", "The LO–TO splitting is from Born charges and ε∞ found by perturbation theory with PBEsol+U, on the crystal as relaxed in PBEsol+U, with a U of 2.8 eV on Cr, so the longitudinal modes and the highest frequency are less sure than the rest.", "The sums over the modes are given whether or not the crystal survives to each temperature, and leave out anharmonicity, thermal expansion and the spins' part.", "An instability between the calculated wavevectors could be missed, as could a weak one to a uniform strain.", "The Debye temperature is that of a Debye spectrum with the same mean frequency, and can lie far from the usual one, which rests on the sound waves.", "Wavevectors q are in the reciprocal axes of the conventional cell.", "The remaining notes are on the crystal's structure and ground state.", "r²SCAN can choose the wrong magnetic order, or give one to a crystal that really has none."], "caution": "The crystal's structure or ground state is in some doubt; see the notes after the results.", "values": {"has_imaginary_modes": false, "highest_frequency_cm-1": 372, "optical_frequencies_at_gamma_cm-1": [49, 50, 66, 72, 77, 78, 79, 86, 97, 116, 137, 161, 176, 185, 210, 214, 227, 232, 236, 240, 242, 248, 252, 256, 261, 268, 268, 270, 270, 284, 286, 312, 324, 330, 342, 346, 351, 367, 372], "frequencies_at_zone_boundary_cm-1": {"q = (0, 0, 1)": [19, 47, 49, 58, 70, 72, 73, 74, 100, 105, 107, 118, 152, 158, 163, 171, 186, 191, 216, 230, 231, 241, 248, 250, 251, 251, 253, 265, 265, 265, 276, 299, 306, 315, 317, 320, 320, 334, 347, 350, 355, 360], "q = (1/2, 0, 1/2)": [27, 37, 52, 59, 66, 66, 69, 78, 79, 81, 112, 148, 148, 155, 158, 163, 167, 185, 193, 234, 237, 238, 247, 247, 249, 249, 251, 255, 260, 263, 293, 295, 305, 310, 320, 330, 334, 335, 339, 344, 359, 371], "q = (0, 1/2, 1/2)": [40, 42, 50, 60, 67, 78, 80, 90, 92, 105, 108, 113, 142, 150, 151, 168, 169, 218, 226, 233, 237, 237, 248, 250, 252, 252, 257, 261, 265, 268, 273, 284, 293, 308, 316, 323, 323, 340, 342, 355, 366, 367], "q = (1/2, 1/2, 0)": [51, 51, 55, 55, 75, 75, 91, 91, 99, 99, 123, 123, 150, 150, 156, 156, 168, 168, 231, 231, 242, 242, 248, 248, 252, 252, 256, 256, 263, 263, 292, 292, 310, 310, 320, 320, 335, 335, 346, 346, 355, 355]}, "dispersion_cm-1": {"(ζ, 0, 0)": {"ζ = 0": [0, 0, 0, 49, 50, 66, 73, 77, 78, 79, 86, 101, 116, 137, 161, 179, 185, 210, 214, 227, 232, 240, 242, 247, 249, 252, 256, 261, 268, 268, 270, 284, 286, 291, 312, 324, 342, 345, 346, 351, 367, 372], "ζ = 1/2*": [27, 53, 54, 60, 62, 68, 73, 74, 80, 88, 101, 137, 150, 152, 159, 165, 175, 188, 198, 232, 234, 236, 247, 249, 250, 250, 252, 255, 260, 269, 288, 297, 298, 311, 323, 329, 334, 335, 340, 353, 354, 366], "ζ = 1": [19, 47, 49, 58, 70, 72, 73, 74, 100, 105, 107, 118, 152, 158, 163, 171, 186, 191, 216, 230, 231, 241, 248, 250, 251, 251, 253, 265, 265, 265, 276, 299, 306, 315, 317, 320, 320, 334, 347, 350, 355, 360]}, "(0, ζ, 0)": {"ζ = 0": [0, 0, 0, 49, 64, 67, 72, 77, 78, 79, 86, 97, 116, 137, 176, 185, 190, 214, 227, 232, 232, 236, 240, 242, 247, 252, 261, 268, 268, 270, 270, 284, 286, 295, 312, 324, 330, 342, 345, 352, 367, 372], "ζ = 1/2*": [40, 49, 49, 61, 71, 79, 84, 93, 96, 103, 107, 107, 127, 152, 157, 168, 177, 219, 222, 231, 239, 240, 243, 251, 252, 253, 258, 260, 263, 271, 272, 289, 293, 310, 317, 321, 325, 331, 351, 351, 361, 368], "ζ = 1": [19, 47, 49, 58, 70, 72, 73, 74, 100, 105, 107, 118, 152, 158, 163, 171, 186, 191, 216, 230, 231, 241, 248, 250, 251, 251, 253, 265, 265, 265, 276, 299, 306, 315, 317, 320, 320, 334, 347, 350, 355, 360]}, "(0, 0, ζ)": {"ζ = 0": [0, 0, 0, 49, 50, 66, 72, 77, 79, 80, 86, 97, 135, 137, 161, 176, 203, 210, 214, 227, 236, 239, 240, 242, 247, 252, 256, 262, 268, 270, 270, 284, 286, 293, 312, 324, 330, 342, 351, 353, 370, 372], "ζ = 1/2*": [31, 38, 49, 51, 66, 69, 74, 75, 85, 86, 94, 108, 142, 147, 163, 171, 195, 205, 221, 222, 232, 240, 245, 247, 247, 254, 256, 261, 263, 265, 278, 290, 296, 301, 310, 328, 328, 338, 349, 349, 363, 370], "ζ = 1": [19, 47, 49, 58, 70, 72, 73, 74, 100, 105, 107, 118, 152, 158, 163, 171, 186, 191, 216, 230, 231, 241, 248, 250, 251, 251, 253, 265, 265, 265, 276, 299, 306, 315, 317, 320, 320, 334, 347, 350, 355, 360]}}, "density_of_states": {"bin_width_cm-1": 20, "percent_of_modes": [0, 2, 7, 8, 7, 4, 2, 5, 5, 2, 2, 7, 15, 7, 5, 5, 7, 7, 3]}, "mean_frequency_cm-1": 209, "mean_frequency_by_element_cm-1": {"Ag": 87, "Cr": 212, "Zr": 135, "S": 257}, "debye_temperature_of_the_mean_frequency_K": 400, "widest_gap_cm-1": 0, "zero_point_energy_meV_per_atom": 38.8, "vibrational_free_energy_meV_per_atom": {"50 K": 38, "100 K": 35, "200 K": 18, "298 K": -8, "600 K": -131, "1000 K": -353}, "vibrational_entropy_J_per_K_mol_atoms": {"50 K": 3.6, "100 K": 9.9, "200 K": 21.6, "298 K": 30.2, "600 K": 46.7, "1000 K": 59.3}, "isochoric_heat_capacity_J_per_K_mol_atoms": {"50 K": 6.0, "100 K": 12.9, "200 K": 20.2, "298 K": 22.6, "600 K": 24.3, "1000 K": 24.7}, "isochoric_specific_heat_at_298_K_J_per_g_K": 0.417, "mean_on_site_force_constant_N_per_m": {"Ag": 65, "Cr": 156, "Zr": 140, "S": 136}, "rms_displacement_along_one_axis_at_298_K_Å": {"Ag": 0.123, "Cr": 0.086, "Zr": 0.119, "S": 0.096}, "rms_displacement_along_one_axis_at_0_K_Å": {"Ag": 0.047, "Cr": 0.044, "Zr": 0.046, "S": 0.05}, "rms_displacement_by_axis_at_298_K_Å": {"Ag": {"a": 0.125, "b": 0.114, "c": 0.129}, "Cr": {"a": 0.082, "b": 0.087, "c": 0.088}, "Zr": {"a": 0.13, "b": 0.112, "c": 0.115}, "S": {"a": 0.092, "b": 0.099, "c": 0.096}}}, "structure": {"cell": {"a": 7.368, "b": 7.526, "c": 10.385}, "sites": [["Ag", "4e", 0, 0.25, 0.6387], ["Cr", "4c", 0.25, 0.25, 0.25], ["Zr", "4a", 0, 0, 0], ["S", "8h", 0, 0.0365, 0.2457], ["S", "8i", 0.2371, 0.25, 0.0137]], "relaxed_in": "r²SCAN", "starting_structure": "a calculated one from the Materials Project"}, "ground_state": {"method": "r²SCAN", "program": "dft", "energy_above_hull_meV_per_atom": 6, "magnetic_order": "antiferromagnetic"}, "notes_on_the_results": {"notes": ["For the interpolation, each force constant, apart from the dipoles' part, which is summed by Ewald's method, is shared among its pair's periodic images, with weights that fall as the seventh power of their distance, and the shares are then adjusted to meet Born and Huang's conditions of rotational invariance and zero stress. That leaves the modes at the superlattice's own wavevectors as they were calculated.", "The optical frequencies at Γ are without the shift of the longitudinal modes, which takes none above the highest.", "The zone's boundary is listed only where a wave doubles the cell. The softest mode there has 69% of its kinetic energy on Zr and 25% on S, and moves the atoms mostly along b. Zr moves furthest.", "The spectrum has no gap wider than 6 cm⁻¹.", "The forces are those of its calculated antiferromagnetic order at 0 K.", "The dispersion's lines are in the reciprocal axes of the conventional cell, and run from Γ up to the wave that doubles the primitive cell. A point with * is interpolated, which is least sure for the lowest branches, and can make a real mode imaginary, or an imaginary one real. At ζ = 0 the longitudinal modes have their shift for that direction.", "The remaining notes are on the crystal's structure and ground state.", "The crystal's relaxation began in space group Ima2 with 14 atoms in the primitive cell, and ended within 0.03 Å of the higher symmetry of space group Imma.", "Learned potentials relaxed some other structures of this formula and put them higher, and DFT didn't calculate them, so one may still be lower.", "Without a U, the gap in r²SCAN of a compound with moments on an open d shell can be several times too narrow."]}, "run_times": {"this_property": ["r²SCAN single point, 65 runs (spin-polarised): from 45 s (28 atoms, 108 k-points) to 9.5 min (56 atoms, 54 k-points) on 16 vCPUs, summing to 4.3 h.", "PBEsol+U single point (28 atoms, 3×3×3 k-mesh, spin-polarised): 34 s on 4 vCPUs (Intel Xeon).", "PBEsol+U single point, 2 runs (28 atoms, spin-polarised): 32 s (72 k-points) and 36 s (96 k-points) on 16 vCPUs (Intel Xeon).", "PBEsol+U relaxation (28 atoms, 36 k-points, spin-polarised, 7 steps): 22 s on 16 vCPUs (Intel Xeon).", "PBEsol+U single point with band energies, 2 runs (28 atoms, 72 k-points, spin-polarised): 27 s (bands at 4 k-points) and 55 s (bands at 72 k-points) on 16 vCPUs (Intel Xeon).", "PBEsol+U DFPT permittivity and Born charges with their ground state (28 atoms, 72 k-points, 245-point k-mesh for the density and further k-points of its own for the field's response, spin-polarised): 6.4 min on 32 vCPUs (Intel Xeon).", "phonopy, phonon spectrum and thermal properties from given force constants (14 atoms): 3 s on 4 vCPUs (AMD EPYC).", "phonopy, phonon spectrum and thermal properties from given force constants (14 atoms): 26 s on 1 vCPU (Intel Xeon).", "phonopy, phonon density of states from given force constants (14 atoms): 10 s on 1 vCPU (Intel Xeon).", "phonopy, phonon dispersion from given force constants (14 atoms): 1 s on 1 vCPU (Intel Xeon).", "Together these used 73 vCPU-hours."]}}